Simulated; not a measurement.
{"formula": "CuBr", "space_group": "F-43m", "property": "the optical frequencies, with the atoms that move in each", "method": {"name": "lattice dynamics at Γ, starting from the crystal as relaxed in BLYP", "program": "our DFT code", "run_in": "BLYP", "as_run": ["Our DFT code calculated the vibrations at Γ by perturbation theory in BLYP, for the relaxed crystal."], "in_general": "The harmonic frequencies at the zone centre of the primitive cell are calculated in the ground state's own method and magnetic order, for a metal or an insulator. They leave out the longitudinal shift, anharmonicity and the rest of the zone, so they can't show that a crystal is stable. Against 15 or more crystals' measurements, r²SCAN's and HSE06's highest frequency was typically 2 or 3% off, more if soft. Our DFT code gives the force constants, or VASP the forces on displaced atoms, from which our own scripts take them. The scripts impose the crystal's symmetry and the acoustic sum rule, and find the modes."}, "notes": ["Our DFT code calculated the vibrations at Γ by perturbation theory in BLYP, for the relaxed crystal."], "values": {"lowest_optical_vibration_at_Γ_in_cm⁻¹": 94, "highest_vibration_at_Γ_without_the_longitudinal_shift_in_cm⁻¹": 94}, "structure": {"cell": {"a": 5.872}, "sites": [["Cu", "4a", 0, 0, 0], ["Br", "4c", 0.25, 0.25, 0.25]], "relaxed_in": "BLYP", "starting_structure": "a measured one from the Crystallography Open Database"}, "notes_on_the_results": {"notes": ["Optical vibrations at Γ in cm⁻¹: 94 (×3). Its kinetic energy is 56% Cu and 44% Br. In a polar crystal these are the transverse frequencies.", "Each element's frequency in cm⁻¹, if one of its atoms moved in every primitive cell, all in step, with the other atoms held, as a root mean square over sites and directions: Cu 70 and Br 62. The root mean square of all the frequencies at Γ, with the three acoustic ones as zero, is 66 cm⁻¹."]}, "run_times": {"this_calculation": ["Our DFT code, BLYP DFPT Γ-point phonons with their ground state (2 atoms, 9×9×9 k-mesh): 5 s on 4 vCPUs (Intel Xeon)."]}}